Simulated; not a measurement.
{"formula": "WPd2", "space_group": "Immm", "property": "orbital make-up of the electronic states", "method": {"name": "r²SCAN, with Löwdin's projections of the states", "program": "our DFT code", "known_error": "In our tests on 61 crystals, our DFT code and VASP agreed within 0.05 eV on a centre and 1 point on a share nine times in ten, but another choice of orbitals often changes a share by 10 to 60% of itself, and typically moves a centre by 0.1 eV, or by 0.3 for an early metal's d and 0.7 for a metal's p."}, "notes": ["Our DFT code projects the states on free atoms' orbitals, made orthogonal by Löwdin's method, and our own script averages over energy, so counts and shares are approximate.", "A shell's centre is the mean energy of the middle 80% of its filled states, over all its element's atoms, and its marks are the means around their 10% and 90% points. Its count includes its share of the bonds, so a formally empty shell has one too.", "Energies are from the Fermi level, and states are counted down to −12 eV, or −17 for W 5d. A shell may have gaps between its marks, so its centre is a mean and needn't be a level. Weight in a distant band can pull a mark far out, and the centre too.", "Densities of states are of both spins, and are converged to about 5%, except beside narrow peaks and in dips. Those at the Fermi level are averaged over about 0.1 eV, so beside a steep edge they take in its tail.", "The rest of the states lies in shells that aren't named, such as most elements' outer s, or in no orbital, as between the atoms. Most metals' empty p shells aren't projected on, so their neighbours' counts and shares take in part of that weight.", "These states are calculated without spin–orbit coupling, which would split W 5d."], "values": {"filled_shells": {"W 5d": {"electrons_per_atom": 4.8, "centre_eV": -3.01, "lower_mark_eV": -5.8, "upper_mark_eV": -0.6}, "Pd 4d": {"electrons_per_atom": 9.1, "centre_eV": -3.83, "lower_mark_eV": -5.8, "upper_mark_eV": -1.7}}, "states_at_the_fermi_level_per_eV_per_atom": 0.55, "mean_states_per_eV_per_atom_in_ranges_from_the_fermi_level": {"−1.5 to 0 eV": 0.63, "−0.3 to 0 eV": 0.54, "0 to 0.3 eV": 0.52, "0 to 1.5 eV": 0.75}, "shares_at_the_fermi_level_percent": {"W 5d": 54, "Pd 4d": 32, "the rest": 13}, "states_at_the_fermi_level_per_eV_per_atom_of_its_element": {"W 5d": 0.89, "Pd 4d": 0.27}}, "structure": {"cell": {"a": 2.754, "b": 3.937, "c": 8.206}, "sites": [["W", "2a", 0, 0, 0], ["Pd", "4i", 0, 0, 0.3349]], "relaxed_in": "r²SCAN", "starting_structure": "a calculated one, made by putting other elements into a structure from the Materials Project or the Crystallography Open Database and relaxing it with the learned potential PET-OMat"}, "ground_state": {"method": "r²SCAN", "program": "our DFT code", "energy_above_hull_meV_per_atom": 43, "magnetic_order": "none"}, "notes_on_the_results": {"notes": ["Within 1.5 eV of the Fermi level the density of states, per eV and atom and averaged over about 0.1 eV, is highest (1.33) at +1.15 eV. Within 1.5 eV of the Fermi level it is lowest (0.38) at +0.70 eV."]}, "run_times": {"this_property": ["Our DFT code, r²SCAN single point with density of states (3 atoms, 14×14×14 k-mesh, 25×25×25 k-mesh for the density of states): 13 s on 16 vCPUs (AMD EPYC)."]}}